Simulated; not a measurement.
{"formula": "CoSbTe", "space_group": "Pmn2_1", "property": "Mössbauer parameters", "of": {"nucleus": "121Sb"}, "method": {"name": "r²SCAN", "program": "dft", "known_error": "In our tests its isomer shifts missed 16 measured ones by 0.5 mm/s on average, and its quadrupole couplings missed 83 measured ones of various elements, three of them Sb's, by 10% in the median."}, "notes": ["The parameters are for atoms at rest. Velocities are for the γ ray of 37.13 keV. The coupling is eQVzz, for the ground level's tabulated quadrupole moment Q of −543 mb (Stone, IAEA, INDC(NDS)-0833, 2021).", "The isomer shift is against InSb, from the density at the nucleus by a straight line that is fitted to the measured shifts of 16 sites. In our tests that line put InSb itself at +0.47 mm/s, and not at zero. How well it ranks similar crystals hasn't been tested.", "Spin–orbit coupling is left out, which can move the gradients at and beside Sb and Te. In our tests it moved some heavy elements' by next to nothing, and Bi's in Bi₂Se₃ by over half."], "structure": {"cell": {"a": 3.851, "b": 5.244, "c": 6.217}, "sites": [["Co", "2a", 0, 0.2482, 0], ["Sb", "2a", 0, 0.4768, 0.359], ["Te", "2a", 0, 0.0329, 0.6346]], "relaxed_in": "r²SCAN", "starting_structure": "a calculated one from the Alexandria database"}, "values": {"sites": {"Sb": {"isomer_shift_mm_per_s": -0.62, "quadrupole_coupling_mm_per_s": -13.14, "Vzz_1e21_V_per_m2": 30.0, "asymmetry": 0.1, "Vzz_axis": "at 80° to its shortest bond (to Co)"}}}, "ground_state": {"method": "r²SCAN", "program": "dft", "energy_above_hull_meV_per_atom": 0, "magnetic_order": "none"}, "notes_on_the_results": {"notes": ["By Löwdin's projections, Sb's valence shell holds 1.74 s and 3.31 p electrons, of which the p orbital along the axis of Vzz holds 0.92 electrons, and the two across it 1.19 each on average. These counts move charge from anions to cations, so they compare only between sites with like neighbours, and to about 0.03 electron. In our tests such counts followed large changes of a gradient, but not always those of about 10%. In a few test crystals an s electron was worth about −19 mm/s of shift, and a p electron +1."]}, "run_times": {"this_property": ["r²SCAN single point with electric field gradients (6 atoms, 2,970 k-points): 31 s on 16 vCPUs (AMD EPYC).", "r²SCAN single point with electric field gradients (6 atoms, 1,512 k-points): 56 s on 4 vCPUs (AMD EPYC).", "r²SCAN single point (6 atoms, 700 k-points): 42 s on 4 vCPUs (AMD EPYC).", "Together these used 15 vCPU-minutes."]}}